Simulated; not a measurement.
{"reaction": "Ta(OtBu)5 + H2S → Ta(OtBu)4(SH) + tBuOH", "what": "Exchange of OtBu in pentakis(tert-butoxo)tantalum with H2S, in the gas", "ligands": {"OtBu": "tert-butoxo", "SH": "sulfanyl"}, "about": "Each species is calculated as one uncharged molecule in vacuum, in its lowest form found, whatever its form in a real solid, liquid or vapour. Molecules are chosen to fill series, and some have never been made.", "series": ["Exchange of X in TaX5 with H2S, in the gas", "Exchange of OtBu in Ta(OtBu)5 with a co-reactant, in the gas"], "method": {"program": "The DFT code, in Gaussian basis sets, with all electrons and scalar relativity (X2C).", "structures": "Shapes, conformers and spins were searched with the learned potential OrbMol-v2. The lowest few of each spin were then relaxed in PBE0-D3(BJ), which also gave the harmonic vibrations. That used x2c-TZVPPall on C and H, and the energies' basis on other atoms.", "energies": "Single points on those structures, each with a search for lower electronic states, in x2c-TZVPPall (quadruple zeta from K on) with added diffuse functions, and with no counterpoise correction. Open shells are unrestricted, and so is a singlet where that lowers it. Each species has the spin that is lowest in ωB97M-V, which is the main method. ωB97M(2) is a double hybrid.", "thermal_terms": "An ideal gas at 1 bar, of rigid rotors with PBE0-D3(BJ)'s unscaled harmonic vibrations. The entropy of modes under about 100 cm⁻¹ is damped by Grimme's formula. Only one conformer counts, so entropies and free energies of floppy molecules are rough. All the methods share these terms, and the spin–orbit shift.", "charges_and_bond_orders": "Intrinsic charges and spin populations come from the DFT code's own form of intrinsic atomic orbitals, and bond orders are Wiberg–Mayer indices in similar orbitals.", "spin_orbit_coupling": "Its shift is that of self-consistent two-component PBE0, in a triple-zeta basis with spin–orbit core potentials on heavy atoms. A light degenerate radical has its first-order lowering instead, and a free F, Cl or Br atom has its hydride's shift plus that lowering (an atom's from the DFT code's built-in PBE atom)."}, "check_against_measurements": "This reaction counts as unchecked, as the check had too few cases like it. On 30 measured exchange enthalpies (nearly all the mean, per ligand, of replacing all of a centre's halides, methyls or hydrides with HF or water), ωB97M-V is off by a mean of 5 kJ/mol (11%), and passes the marks that were set beforehand.", "check_of_the_search": "Of 139 random reactions that were searched again, with 2.5 times the effort and other random starts, 0 of 263 species and 2 of 32 saddles came out over 4 kJ/mol lower. The largest fall in a barrier was 41 kJ/mol (13%). The reaction enthalpies moved by a mean of 0.1 kJ/mol (0.04%). That leaves out 1 whose repeat hadn't ended.", "products_less_reactants": {"enthalpy_at_298_K_kJ_per_mol": {"ωB97M-V": 20.8, "PBE0-D3(BJ)": 7.0, "r²SCAN-D4": 12.4, "ωB97M(2)": 14.7}, "agreement": "The 4 values agree on its sign. They span 14 kJ/mol, or 66% of ωB97M-V's.", "its_parts_kJ_per_mol": {"ωB97M-V electronic energy": 11.8, "spin–orbit shift": -0.2, "PBE0-D3(BJ) zero-point energy": 12.3, "heating to 298 K": -3.1}, "PBE0-D3(BJ)_entropy_at_298_K_J_per_mol_K": 39, "ωB97M-V_Gibbs_energy_at_1_bar_kJ_per_mol": {"298 K": 9, "500 K": 0, "700 K": -11}, "D3(BJ)_dispersion's_part_of_PBE0's_value_kJ_per_mol": 16.6}, "barrier": {"path": "One step, in the reactant's spin, in which one molecule of the co-reactant binds to the centre, and passes a hydrogen to the leaving ligand's donor atom. No other mechanism was searched, and one may be faster. Any complex of the two reactants isn't calculated here. Where a Lewis acid meets a base such as NH3 or H2O, the barrier from their complex can be higher by 100 kJ/mol or more.", "search": "It's the lowest found in 48 tries with the learned potential OrbMol-v2, refined in PBE0-D3(BJ). Only the potential's own saddle, which lies close by, was followed downhill to both sides.", "check_against_measurements": "This kind of step is unchecked, as the check had no such case. A check on 9 measured activation energies (of β-hydride elimination from alkyls of B, Al and Ga, and of the decay of SiH4, Si2H6 and GeH4) missed its marks, as only 5 gave a saddle in PBE0. With ωB97M-V added for such saddles, 9 of the same cases give one, and ωB97M-V is off by a mean of 10 kJ/mol (6.3%), and most on Si2H6, whose saddle lies under its products. Its changes between like molecules are 83% off, and too few are clear for a verdict.", "notes": ["In enthalpy the saddle lies below the separate products, so parting those takes more than this barrier."], "from_the_separate_reactants_to_the_saddle_without_tunnelling": {"enthalpy_at_298_K_kJ_per_mol": {"ωB97M-V": 4.1, "PBE0-D3(BJ)": -5.9, "r²SCAN-D4": -6.6, "ωB97M(2)": 1.4}, "agreement": "The 4 values disagree on its sign. They span 11 kJ/mol, or 260% of ωB97M-V's.", "its_parts_kJ_per_mol": {"ωB97M-V electronic energy": 5.7, "spin–orbit shift": 0.2, "PBE0-D3(BJ) zero-point energy": 3.4, "heating to 298 K": -5.1}, "PBE0-D3(BJ)_entropy_at_298_K_J_per_mol_K": -177, "ωB97M-V_Gibbs_energy_at_1_bar_kJ_per_mol": {"298 K": 57, "500 K": 92, "700 K": 127}, "D3(BJ)_dispersion's_part_of_PBE0's_value_kJ_per_mol": -29.0}, "saddle_in_PBE0-D3(BJ)": {"imaginary_wavenumber_cm⁻¹": 655, "breaking": [{"bond": "S–H", "length_Å": 1.511, "order": 0.63}, {"bond": "Ta–O", "length_Å": 2.082, "order": 0.52}], "forming": [{"bond": "O–H", "length_Å": 1.373, "order": 0.28}, {"bond": "Ta–S", "length_Å": 2.849, "order": 0.29}], "moving_hydrogen's_intrinsic_charge_e": 0.21, "centre's_intrinsic_charge_e": 1.75, "atoms_Å": "Ta 0.000 0.000 0.000; C -2.869 1.004 -2.482; C -2.395 -0.405 -2.157; C -2.193 -1.208 -3.436; C -3.404 -1.105 -1.256; O -1.161 -0.325 -1.482; H -3.819 0.976 -3.018; H -2.137 1.521 -3.104; H -3.001 1.578 -1.564; H -3.139 -1.323 -3.968; H -1.806 -2.202 -3.205; H -1.486 -0.711 -4.100; H -3.079 -2.125 -1.040; H -4.382 -1.153 -1.739; H -3.501 -0.568 -0.314; C -1.599 2.347 2.403; C -2.019 0.888 2.314; C -1.518 0.114 3.524; C -3.531 0.777 2.195; O -1.455 0.308 1.153; H -2.025 2.807 3.297; H -0.513 2.421 2.450; H -1.946 2.896 1.527; H -1.841 -0.926 3.469; H -1.910 0.548 4.445; H -0.429 0.142 3.559; H -3.883 1.314 1.313; H -3.830 -0.269 2.109; H -4.017 1.203 3.075; C 1.257 0.772 -3.735; C 2.000 0.045 -2.622; C 3.479 0.401 -2.663; C 1.815 -1.457 -2.749; O 1.502 0.483 -1.359; H 1.427 1.848 -3.675; H 1.599 0.426 -4.712; H 0.187 0.588 -3.655; H 3.614 1.474 -2.522; H 4.020 -0.121 -1.872; H 3.918 0.121 -3.623; H 2.245 -1.815 -3.687; H 2.311 -1.968 -1.922; H 0.756 -1.712 -2.731; C 1.409 -3.773 1.141; C 0.144 -3.147 0.577; C -0.990 -3.222 1.586; C -0.251 -3.817 -0.729; O 0.427 -1.784 0.322; H 1.258 -4.836 1.335; H 2.233 -3.662 0.435; H 1.688 -3.286 2.076; H -1.878 -2.720 1.200; H -1.241 -4.262 1.801; H -0.698 -2.735 2.517; H -1.115 -3.315 -1.165; H -0.508 -4.864 -0.555; H 0.569 -3.776 -1.446; C 3.066 2.224 1.168; C 2.503 0.956 1.797; C 3.384 -0.239 1.460; C 2.395 1.121 3.307; O 1.209 0.729 1.294; H 3.092 2.126 0.083; H 2.449 3.086 1.430; H 4.080 2.413 1.527; H 3.440 -0.369 0.380; H 2.966 -1.148 1.894; H 4.394 -0.098 1.852; H 1.732 1.952 3.553; H 1.992 0.212 3.758; H 3.375 1.318 3.746; S -0.158 2.689 -0.928; H 0.927 1.730 -1.360; H 0.588 3.211 0.055"}}, "rates": {"method": "Transition-state theory for this one path, with no tunnelling or recrossing, for a free precursor molecule in 100 Pa of the co-reactant. It's capped where the step or its reverse would outrun the collisions of hard spheres 5 Å across. Where the two bind by over about 90 kJ/mol, most of the precursor can be held as their complex, and reacts more slowly than this. It's the forward rate alone, in the high-pressure limit, so a small molecule at a reactor's pressure can be far slower, and a surface far faster. The rates aren't checked against measurements, and an error of 10 kJ/mol changes one 8-fold at 300 °C. The methods share their entropies, whose error can be tenfold too, and isn't in the spread.", "200 °C": {"log10_of_the_rate_per_s": {"ωB97M-V": 0.3, "PBE0-D3(BJ)": 1.4, "r²SCAN-D4": 1.5, "ωB97M(2)": 0.6}, "spread_across_methods_in_powers_of_ten": 1.2, "in_ωB97M-V": {"set_by": "the saddle", "ΔH_kJ_per_mol": 5, "log10_of_the_prefactor_of_exp(−ΔH/RT)_per_s": 0.8}}, "300 °C": {"log10_of_the_rate_per_s": {"ωB97M-V": 0.5, "PBE0-D3(BJ)": 1.4, "r²SCAN-D4": 1.5, "ωB97M(2)": 0.8}, "spread_across_methods_in_powers_of_ten": 1.0, "in_ωB97M-V": {"set_by": "the saddle", "ΔH_kJ_per_mol": 5, "log10_of_the_prefactor_of_exp(−ΔH/RT)_per_s": 1.0}}, "400 °C": {"log10_of_the_rate_per_s": {"ωB97M-V": 0.7, "PBE0-D3(BJ)": 1.5, "r²SCAN-D4": 1.5, "ωB97M(2)": 0.9}, "spread_across_methods_in_powers_of_ten": 0.8, "in_ωB97M-V": {"set_by": "the saddle", "ΔH_kJ_per_mol": 6, "log10_of_the_prefactor_of_exp(−ΔH/RT)_per_s": 1.2}}}, "species": [{"species": "Ta(OtBu)5", "name": "pentakis(tert-butoxo)tantalum", "formula": "C20H45O5Ta", "spin": "singlet", "starts_relaxed": {"by the learned potential": 56, "by DFT, until clearly higher": 2}, "in_PBE0-D3(BJ)": {"bonds_to_the_centre": [{"ligand": "OtBu", "count": 2, "distances_Å": {"Ta–O": 1.925}, "bond_order": 0.87, "relaxed_force_constant_N_per_m": 315, "ligand's_intrinsic_charge_e": -0.38}, {"ligand": "OtBu", "count": 2, "distances_Å": {"Ta–O": 1.903}, "bond_order": 0.93, "relaxed_force_constant_N_per_m": 332, "ligand's_intrinsic_charge_e": -0.37}, {"ligand": "OtBu", "count": 1, "distances_Å": {"Ta–O": 1.871}, "bond_order": 0.99, "relaxed_force_constant_N_per_m": 373, "ligand's_intrinsic_charge_e": -0.32}], "angles_degrees": {"O–Ta–O": [87, 88, 91, 92, 94, 114, 119, 127, 174]}, "centre's_charge_e": {"intrinsic": 1.82, "Bader": 3.04}, "dipole_moment_D": 1.06, "highest_filled_level_eV": -7.1, "orbital_gap_eV": 6.84, "zero_point_energy_kJ_per_mol": 1650.9, "entropy_at_298_K_J_per_mol_K": 893, "strongest_harmonic_infrared_bands_[cm⁻¹,km/mol]": [[1023, 1212], [1049, 338], [1213, 551], [1222, 407], [3134, 446]], "atoms_Å": "Ta 0.000 0.000 0.000; C -2.940 0.891 -2.256; C -2.459 -0.540 -2.044; C -2.312 -1.255 -3.381; C -3.444 -1.289 -1.154; O -1.203 -0.517 -1.411; H -3.922 0.901 -2.731; H -2.245 1.440 -2.893; H -3.007 1.404 -1.297; H -3.272 -1.312 -3.897; H -1.941 -2.270 -3.231; H -1.608 -0.726 -4.025; H -3.128 -2.325 -1.023; H -4.442 -1.291 -1.595; H -3.494 -0.811 -0.175; C -1.185 2.974 1.948; C -1.930 1.649 1.907; C -1.688 0.845 3.177; C -3.420 1.886 1.710; O -1.481 0.894 0.794; H -1.537 3.587 2.780; H -0.117 2.800 2.064; H -1.350 3.525 1.020; H -2.221 -0.107 3.122; H -2.046 1.389 4.053; H -0.624 0.644 3.297; H -3.598 2.450 0.793; H -3.950 0.935 1.639; H -3.834 2.451 2.547; C 0.804 1.423 -3.501; C 1.723 0.640 -2.578; C 3.115 1.254 -2.575; C 1.789 -0.824 -2.991; O 1.226 0.731 -1.254; H 0.735 2.461 -3.171; H 1.181 1.408 -4.526; H -0.194 0.988 -3.492; H 3.068 2.296 -2.254; H 3.769 0.712 -1.889; H 3.555 1.218 -3.573; H 2.197 -0.923 -3.999; H 2.433 -1.377 -2.304; H 0.794 -1.268 -2.971; C 1.277 -3.788 1.309; C 0.085 -3.144 0.619; C -1.169 -3.290 1.467; C -0.117 -3.732 -0.768; O 0.374 -1.765 0.494; H 1.118 -4.860 1.432; H 2.182 -3.636 0.718; H 1.429 -3.343 2.293; H -2.013 -2.793 0.987; H -1.420 -4.342 1.608; H -1.013 -2.836 2.447; H -0.932 -3.221 -1.280; H -0.353 -4.796 -0.703; H 0.789 -3.613 -1.364; C 2.892 2.274 1.354; C 2.396 0.946 1.911; C 3.323 -0.187 1.485; C 2.306 1.006 3.430; O 1.106 0.704 1.407; H 2.894 2.242 0.265; H 2.237 3.087 1.673; H 3.904 2.489 1.704; H 3.379 -0.236 0.397; H 2.943 -1.142 1.852; H 4.330 -0.036 1.879; H 1.630 1.804 3.739; H 1.926 0.060 3.822; H 3.287 1.194 3.872"}}, {"species": "H2S", "name": "hydrogen sulfide", "formula": "H2S", "smiles": "S", "spin": "singlet"}, {"species": "Ta(OtBu)4(SH)", "name": "tetrakis(tert-butoxo)(sulfanyl)tantalum", "formula": "C16H37O4STa", "spin": "singlet", "starts_relaxed": {"by the learned potential": 48, "by DFT, until clearly higher": 2}, "in_PBE0-D3(BJ)": {"bonds_to_the_centre": [{"ligand": "OtBu", "count": 2, "distances_Å": {"Ta–O": 1.898}, "bond_order": 0.94, "relaxed_force_constant_N_per_m": 358, "ligand's_intrinsic_charge_e": -0.34}, {"ligand": "OtBu", "count": 2, "distances_Å": {"Ta–O": 1.875}, "bond_order": 0.99, "relaxed_force_constant_N_per_m": 373, "ligand's_intrinsic_charge_e": -0.31}, {"ligand": "SH", "count": 1, "distances_Å": {"Ta–S": 2.441}, "bond_order": 0.88, "relaxed_force_constant_N_per_m": 175, "ligand's_intrinsic_charge_e": -0.37}], "angles_degrees": {"O–Ta–O": [91, 92, 94, 117, 170], "O–Ta–S": [82, 88, 120, 123]}, "centre's_charge_e": {"intrinsic": 1.66, "Bader": 2.9}, "dipole_moment_D": 2.77, "highest_filled_level_eV": -6.75, "orbital_gap_eV": 6.42, "zero_point_energy_kJ_per_mol": 1346.8, "entropy_at_298_K_J_per_mol_K": 814, "strongest_harmonic_infrared_bands_[cm⁻¹,km/mol]": [[1028, 567], [1039, 867], [1210, 369], [1219, 457], [3138, 310]], "atoms_Å": "Ta 0.000 0.000 0.000; C 0.382 -2.880 2.975; C 1.331 -2.038 2.135; C 1.986 -0.954 2.981; C 2.394 -2.918 1.491; O 0.600 -1.428 1.097; H -0.386 -2.256 3.436; H 0.925 -3.394 3.770; H -0.114 -3.629 2.355; H 1.230 -0.297 3.414; H 2.650 -0.348 2.362; H 2.569 -1.396 3.791; H 3.036 -2.316 0.848; H 3.013 -3.397 2.252; H 1.927 -3.699 0.887; C -1.318 -3.383 -0.906; C -0.685 -2.430 -1.907; C 0.743 -2.840 -2.229; C -1.521 -2.342 -3.174; O -0.662 -1.126 -1.345; H -1.368 -4.392 -1.319; H -0.732 -3.407 0.012; H -2.330 -3.055 -0.663; H 1.346 -2.858 -1.321; H 0.767 -3.833 -2.681; H 1.190 -2.132 -2.929; H -1.079 -1.627 -3.869; H -2.533 -2.012 -2.935; H -1.580 -3.315 -3.665; C 4.048 1.180 -0.385; C 2.634 1.570 -0.787; C 2.287 2.953 -0.263; C 2.465 1.495 -2.297; O 1.765 0.621 -0.187; H 4.273 0.169 -0.729; H 4.777 1.866 -0.820; H 4.153 1.207 0.701; H 2.956 3.704 -0.688; H 2.383 2.979 0.824; H 1.261 3.209 -0.524; H 1.438 1.733 -2.574; H 3.132 2.200 -2.795; H 2.698 0.489 -2.651; C -1.256 2.950 -2.641; C -1.738 2.425 -1.296; C -1.902 3.566 -0.303; C -3.043 1.658 -1.462; O -0.758 1.534 -0.812; H -1.099 2.122 -3.334; H -1.992 3.630 -3.073; H -0.315 3.492 -2.526; H -2.226 3.187 0.666; H -2.644 4.281 -0.664; H -0.956 4.092 -0.167; H -3.372 1.262 -0.500; H -2.902 0.823 -2.149; H -3.825 2.310 -1.857; S -1.447 0.682 1.844; H -1.202 -0.325 2.693"}}, {"species": "tBuOH", "name": "tert-butanol", "formula": "C4H10O", "smiles": "CC(C)(C)O", "spin": "singlet"}], "run_times": ["search over shapes, conformers and spins, with the learned potential OrbMol-v2, 4 runs (3 to 71 atoms): 17 to 2,508 s each on 4 vCPUs (AMD EPYC).", "PBE0-D3(BJ) relaxations and vibrations, in the DFT code (71 atoms): 134 s on one H200.", "single points in four functionals, with PBE0's charges and bond orders, in the DFT code, 2 runs (71 to 74 atoms): 56 to 60 s each on one H200.", "PBE0-D3(BJ) relaxations and vibrations, in the DFT code, 2 runs (3 to 15 atoms): 8 to 30 s each on 4 vCPUs (AMD EPYC).", "single points in four functionals, with PBE0's charges and bond orders, in the DFT code, 2 runs (3 to 15 atoms): 10 to 38 s each on 4 vCPUs (AMD EPYC).", "PBE0-D3(BJ) relaxations and vibrations, in the DFT code (59 atoms): 889 s on 32 vCPUs (AMD EPYC).", "single points in four functionals, with PBE0's charges and bond orders, in the DFT code (59 atoms): 403 s on 32 vCPUs (AMD EPYC).", "PBE0 single points without and with spin–orbit coupling, in the DFT code, 3 runs (59 to 74 atoms): 46 to 89 s each on 32 vCPUs (AMD EPYC).", "PBE0 single points without and with spin–orbit coupling, in the DFT code, 2 runs (3 to 15 atoms): 3 to 5 s each on 4 vCPUs (AMD EPYC).", "search for the saddle point, with the learned potential OrbMol-v2 (74 atoms): 7,699 s on 4 vCPUs (AMD EPYC).", "PBE0-D3(BJ) saddle search and vibrations, in the DFT code (74 atoms): 73 s on one H200."]}